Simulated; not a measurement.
{"formula": "SrSiO3", "space_group": "P2_12_12_1", "property": "large polarons", "method": {"name": "r²SCAN, by Fröhlich's model and Feynman's solution of it, from the band masses, the Born charges and the vibrations at Γ", "program": "dft", "known_error": "In our tests on six simple semiconductors and halides, the electrons' coupling lay within 20% of the value that follows from measurements in five (listed by Devreese, arXiv:cond-mat/0004497) and was half of it in CuCl (whose measured phonon we took from memory), and holes, edges of d or f bands and compounds of Pb, Bi or Po weren't tested."}, "notes": ["Masses are in electron masses, at the polar phonons' energy from each band edge, and α is the Fröhlich coupling. The model leaves out short-range forces, which can trap a carrier whatever its α.", "Here k is in the reciprocal vectors of the cell that is given.", "The remaining notes are on the crystal's structure and ground state.", "The gap in r²SCAN is typically 20 to 30% too narrow, by our tests."], "caution": "The crystal's structure or ground state is in some doubt; see the notes after the results.", "values": {"electron_frohlich_coupling": 3.22, "electron_polaron_binding_meV": 157, "electron_polaron_mass_m_e": 0.89, "hole_frohlich_coupling": null, "hole_polaron_binding_meV": null, "hole_polaron_mass_m_e": null, "mean_longitudinal_polar_phonon_meV": 47}, "structure": {"cell": {"a": 4.415, "b": 5.367, "c": 11.998}, "sites": [["Sr", "4a", 0.2197, 0.1797, 0.3613], ["Si", "4a", 0.1724, 0.8109, 0.5759], ["O", "4a", 0.1947, 0.2812, 0.9521], ["O", "4a", 0.2342, 0.1035, 0.5886], ["O", "4a", 0.2519, 0.6266, 0.6761]], "relaxed_in": "r²SCAN", "starting_structure": "a calculated one from the Open Quantum Materials Database"}, "ground_state": {"method": "r²SCAN", "program": "dft", "energy_above_hull_meV_per_atom": 45, "magnetic_order": "none"}, "notes_on_the_results": {"notes": ["ε∞ is 2.75 and ε₀ is 9.91, and 1/ε∞ − 1/ε₀, as a mean over directions, is 0.263. The longitudinal polar modes that screen most lie between 20 and 133 meV. One mean stands for them only roughly.", "Electrons, at Γ: the conductivity mass is 0.45, and α uses ⟨√m⟩² = 0.45. Summed over the polar modes, α is 3.22, and with a mean phonon of 47 meV the length √(ħ/2mω) is 13.5 Å. The polaron is bound by 157 meV, and its mass is 0.89.", "Holes, at a point near k = (0.46, 0, 0.11): their bands are flat in some direction, so they have no mass, and the model doesn't apply.", "The remaining notes are on the crystal's structure and ground state.", "The crystal lies 45 meV per atom above another structure of this formula, a measured one (COD 2006166) in space group C2/c."]}, "run_times": {"this_property": ["r²SCAN DFPT Γ-point phonons, permittivity and Born charges with their ground state (20 atoms, 40 k-points, further k-points of its own for the field's response): 59 s on 16 vCPUs (Intel Xeon).", "r²SCAN single point with band energies, 2 runs (20 atoms, 40 k-points): 10 s (bands at 197 k-points) and 16 s (bands at 56 k-points) on 16 vCPUs.", "r²SCAN single point with band energies, 4 runs (20 atoms, 40 k-points): from 19 s (bands at 1 k-point) to 22 s (bands at 6 k-points) on 4 vCPUs (Intel Xeon), summing to 81 s.", "Together these used 28 vCPU-minutes."]}}